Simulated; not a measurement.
{"formula": "CsYS4", "space_group": "P4/nbm", "property": "effective masses", "method": {"name": "r²SCAN+rVV10 without spin–orbit coupling or phonons, as the bare bands' conductivity masses, averaged over each edge's carriers at 300 K", "program": "The DFT code and BoltzTraP2 26.3.1", "known_error": "In our tests against HSE06 with spin–orbit coupling, r²SCAN's mean masses were 8% off for the electrons of 12 semiconductors and 13% off for the holes of nine, which were mostly too light."}, "notes": ["A carrier's mass is the harmonic mean over directions.", "The distance to the next band is the least at one k-point, among the states within 0.1 eV of the edge.", "Values are capped at 50 mₑ. A heavier mass is only rough, and the interpolation's noise can make it far too light.", "Coordinates of k are in the reciprocal axes of the conventional cell.", "The remaining notes are on the crystal's structure and ground state.", "The gap in r²SCAN+rVV10 is typically 20 to 30% too narrow, by our tests."], "structure": {"origin_choice": 2, "cell": {"a": 5.943, "c": 8.57}, "sites": [["Cs", "2a", 0.25, 0.25, 0], ["Y", "2b", 0.25, 0.25, 0.5], ["S", "8m", 0.1248, 0.8752, 0.3119]], "relaxed_in": "r²SCAN+rVV10", "starting_structure": "a calculated one, made by putting other elements into a structure from the Materials Project or the Crystallography Open Database and relaxing it with the learned potential PET-OMat"}, "values": {"electron_mass_mₑ": 0.62, "electron_masses_by_direction_mₑ": {"in the ab plane": 0.44, "along c": 3.2}, "electron_density_of_states_mass_mₑ": 2.3, "effective_density_of_conduction_states_at_300_K_per_cm3": 8.9e+19, "conduction_bottom_at": "near k = (0.29, 0.29, 0)", "distance_to_the_next_conduction_band_eV": 0.34, "hole_mass_mₑ": 0.51, "hole_masses_by_direction_mₑ": {"in the ab plane": 0.34, "along c": "over 50"}, "hole_density_of_states_mass_mₑ": 1.3, "effective_density_of_valence_states_at_300_K_per_cm3": 3.5e+19, "valence_top_at": "Γ", "distance_to_the_next_valence_band_eV": 0.75}, "ground_state": {"method": "r²SCAN+rVV10", "program": "dft", "energy_above_hull_meV_per_atom": 2, "magnetic_order": "none"}, "notes_on_the_results": {"notes": ["Holes, whose edge lies at Γ: 0.34 mₑ in the ab plane and 250 along c, with a harmonic mean of 0.51. Their density-of-states mass, with all bands and valleys, is 1.25 mₑ. At the edge's own wavevector, the next band lies 0.86 eV lower. Among the states within 0.1 eV of the edge, that vertical distance falls to about 0.75 eV."]}, "run_times": {"this_property": ["r²SCAN+rVV10 single point with band energies, 2 runs (12 atoms, 36 k-points): 6 s (bands at 1 k-point) and 9 s (bands at 30 k-points) on 4 vCPUs (Intel Xeon).", "r²SCAN+rVV10 single point with band energies, 5 runs (12 atoms, 36 k-points): from 9 s (bands at 216 k-points) to 16 s (bands at 257 k-points) on 16 vCPUs, summing to 55 s.", "BoltzTraP2, band interpolation and Boltzmann transport (12 atoms, 3 bands, 723 irreducible k-points): 21 s on 4 vCPUs (Intel Xeon).", "Together these used 17 vCPU-minutes."]}}